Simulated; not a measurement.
{"material": "amorphous Si₀.₅Sn₀.₅O₁.₇₁N₀.₁₉ on GaN", "family": "amorphous insulators on GaN and silicon carbide", "design": {"channel": "GaN", "host": "Sn", "guest": "Si", "share": 0.5, "nitrogen": 0.1}, "what": "one periodic stack of amorphous Si₀.₅Sn₀.₅O₁.₇₁N₀.₁₉ and GaN(0001), with two interfaces", "formula": "Ga120Sn20H18N128O77Si20", "method": "Quenched from the melt with the learned potential PET-MAD, and partly relaxed in r²SCAN with the channel's inner planes held. The barriers use this stack's line-up, HSE06 edges for the channel, and dielectric-dependent PBE0 edges for the vibrating glass. The channel is two mirrored halves, whose backs are capped with hydrogen and face each other across a gap.", "check_against_measurements": {"summary": "Barriers for holes were compared with 18 photoemission values from three groups, mostly of simple oxides on GaN. A change of insulator within one group's values was 0.63 eV off, against 1.03 eV for predicting no change, but among the metal oxides alone it was hardly better than predicting no change. Barriers for electrons failed the same check (1.6 eV off, no better than no change), and oxynitrides, the interface's own dipole and the other properties are unchecked.", "properties": {"barrier for holes": {"bar": "missed, with an error in a change of 0.63 eV, where 0.5 was allowed and predicting no change gives 1.03", "least_change_taken_as_resolved": "0.65 eV"}}, "failed": {"barrier for electrons": "an error in a change of 1.63 eV, against a bar of 0.50 and 1.60 for predicting no change"}}, "known_limit": "Against 12 measured cases on GaN and SiC, ten of this method's conduction edges were within about 0.8 eV, as often high as low. MgO's was about 3 eV too low, and that of an oxide of Al and Ti 1.5 eV too high. So a change in the barrier for electrons between insulators was no better than predicting none.", "caveats": ["By our own rule, a cell is partly crystallised if its cations' strongest Bragg peak is over half a perfect crystal's. Glassy ones have 0.15 to 0.4 of it, and some lie between.", "The hybrid's gaps of these glasses can miss those of real films by about 2 eV either way. Silica's is 9.9 eV against a measured 8.9 (Afanas'ev and Stesmans, 2000), and MgO's barriers on GaN are 2.3 eV for holes and 0.1 for electrons, against a measured 1.2 and 2.8 (Supardan and colleagues, 2019)."], "against_photoemission": "This very pair wasn't compared. In the check's SiO₂ on GaN, the barrier for holes is within 0.1 eV of the median of 2 series of measurements (whose values span 1.2 eV). Nitrogen moves the valence edge, and this design may miss by another amount.", "quench_ps": 13.8, "partly_crystallised": false, "strongest_bragg_peak_of_the_cations": 0.239, "barriers_ev": {"electrons": 0.465, "holes": 1.134}, "r2scan_gap_at_one_k_point_ev": 1.629, "largest_force_left_ev_angstrom": 0.114, "structure_from_learned_potential": {"lattice_angstrom": [[9.567, 5.524, 0.0], [-9.567, 5.524, 0.0], [0.0, 0.0, 48.164]], "sites_fractional": [["Ga", 0.9985, 0.4996, 0.5802], ["Ga", 0.1685, 0.8321, 0.581], ["Ga", 0.9986, 0.9983, 0.5815], ["Ga", 0.1664, 0.3353, 0.5812], ["Ga", 0.3337, 0.6691, 0.58], ["Ga", 0.3294, 0.1681, 0.5827], ["Ga", 0.495, 0.4991, 0.5846], ["Ga", 0.6688, 0.8404, 0.5831], ["Ga", 0.5012, 0.9991, 0.5806], ["Ga", 0.6616, 0.3281, 0.5838], ["Ga", 0.8311, 0.6622, 0.5836], ["Ga", 0.8406, 0.1693, 0.5833], ["N", 0.164, 0.6661, 0.5679], ["N", 0.3337, 0.0018, 0.5687], ["N", 0.1639, 0.1676, 0.5685], ["N", 0.3328, 0.5018, 0.5686], ["N", 0.5015, 0.835, 0.5676], ["N", 0.4992, 0.3328, 0.57], ["N", 0.665, 0.6685, 0.5712], ["N", 0.8364, 0.0035, 0.5686], ["N", 0.6704, 0.1659, 0.5704], ["N", 0.8272, 0.494, 0.5692], ["N", 0.9995, 0.8291, 0.5694], ["N", 0.9996, 0.3337, 0.568], ["Ga", 0.1663, 0.6667, 0.5278], ["Ga", 0.3333, 0.0006, 0.5284], ["Ga", 0.1663, 0.1667, 0.5284], ["Ga", 0.3337, 0.5001, 0.5285], ["Ga", 0.5009, 0.8338, 0.5279], ["Ga", 0.5001, 0.3335, 0.5293], ["Ga", 0.6661, 0.6669, 0.5298], ["Ga", 0.8337, 0.0007, 0.5286], ["Ga", 0.668, 0.1672, 0.5291], ["Ga", 0.8319, 0.4991, 0.5288], ["Ga", 0.9996, 0.8323, 0.5288], ["Ga", 0.9998, 0.3327, 0.5281], ["N", 0.0, 0.5, 0.5153], ["N", 0.1667, 0.8333, 0.5153], ["N", 0.0, 0.0, 0.5153], ["N", 0.1667, 0.3333, 0.5153], ["N", 0.3333, 0.6667, 0.5153], ["N", 0.3333, 0.1667, 0.5153], ["N", 0.5, 0.5, 0.5153], ["N", 0.6667, 0.8333, 0.5153], ["N", 0.5, 0.0, 0.5153], ["N", 0.6667, 0.3333, 0.5153], ["N", 0.8333, 0.6667, 0.5153], ["N", 0.8333, 0.1667, 0.5153], ["Ga", 0.0, 0.5, 0.4747], ["Ga", 0.1667, 0.8333, 0.4747], ["Ga", 0.0, 0.0, 0.4747], ["Ga", 0.1667, 0.3333, 0.4747], ["Ga", 0.3333, 0.6667, 0.4747], ["Ga", 0.3333, 0.1667, 0.4747], ["Ga", 0.5, 0.5, 0.4747], ["Ga", 0.6667, 0.8333, 0.4747], ["Ga", 0.5, 0.0, 0.4747], ["Ga", 0.6667, 0.3333, 0.4747], ["Ga", 0.8333, 0.6667, 0.4747], ["Ga", 0.8333, 0.1667, 0.4747], ["N", 0.1667, 0.6667, 0.4614], ["N", 0.3333, 1.0, 0.4614], ["N", 0.1667, 0.1667, 0.4614], ["N", 0.3333, 0.5, 0.4614], ["N", 0.5, 0.8333, 0.4614], ["N", 0.5, 0.3333, 0.4614], ["N", 0.6667, 0.6667, 0.4614], ["N", 0.8333, 1.0, 0.4614], ["N", 0.6667, 0.1667, 0.4614], ["N", 0.8333, 0.5, 0.4614], ["N", 0.0, 0.8333, 0.4614], ["N", 1.0, 0.3333, 0.4614], ["Ga", 0.1667, 0.6667, 0.4208], ["Ga", 0.3333, 1.0, 0.4208], ["Ga", 0.1667, 0.1667, 0.4208], ["Ga", 0.3333, 0.5, 0.4208], ["Ga", 0.5, 0.8333, 0.4208], ["Ga", 0.5, 0.3333, 0.4208], ["Ga", 0.6667, 0.6667, 0.4208], ["Ga", 0.8333, 1.0, 0.4208], ["Ga", 0.6667, 0.1667, 0.4208], ["Ga", 0.8333, 0.5, 0.4208], ["Ga", 0.0, 0.8333, 0.4208], ["Ga", 1.0, 0.3333, 0.4208], ["N", 0.0, 0.5, 0.4075], ["N", 0.1667, 0.8333, 0.4075], ["N", 0.0, 0.0, 0.4075], ["N", 0.1667, 0.3333, 0.4075], ["N", 0.3333, 0.6667, 0.4075], ["N", 0.3333, 0.1667, 0.4075], ["N", 0.5, 0.5, 0.4075], ["N", 0.6667, 0.8333, 0.4075], ["N", 0.5, 0.0, 0.4075], ["N", 0.6667, 0.3333, 0.4075], ["N", 0.8333, 0.6667, 0.4075], ["N", 0.8333, 0.1667, 0.4075], ["Ga", 0.0, 0.5, 0.3668], ["Ga", 0.1667, 0.8333, 0.3668], ["Ga", 0.0, 0.0, 0.3668], ["Ga", 0.1667, 0.3333, 0.3668], ["Ga", 0.3333, 0.6667, 0.3668], ["Ga", 0.3333, 0.1667, 0.3668], ["Ga", 0.5, 0.5, 0.3668], ["Ga", 0.6667, 0.8333, 0.3668], ["Ga", 0.5, 0.0, 0.3668], ["Ga", 0.6667, 0.3333, 0.3668], ["Ga", 0.8333, 0.6667, 0.3668], ["Ga", 0.8333, 0.1667, 0.3668], ["N", 0.1667, 0.6667, 0.3536], ["N", 0.3333, 1.0, 0.3536], ["N", 0.1667, 0.1667, 0.3536], ["N", 0.3333, 0.5, 0.3536], ["N", 0.5, 0.8333, 0.3536], ["N", 0.5, 0.3333, 0.3536], ["N", 0.6667, 0.6667, 0.3536], ["N", 0.8333, 1.0, 0.3536], ["N", 0.6667, 0.1667, 0.3536], ["N", 0.8333, 0.5, 0.3536], ["N", 0.0, 0.8333, 0.3536], ["N", 1.0, 0.3333, 0.3536], ["H", 0.3333, 1.0, 0.3324], ["H", 0.1667, 0.1667, 0.3324], ["H", 0.3333, 0.5, 0.3324], ["H", 0.5, 0.8333, 0.3324], ["H", 0.6667, 0.6667, 0.3324], ["H", 0.6667, 0.1667, 0.3324], ["H", 0.8333, 0.5, 0.3324], ["H", 0.0, 0.8333, 0.3324], ["H", 1.0, 0.3333, 0.3324], ["Ga", 0.003, 0.5012, 0.998], ["Ga", 0.1697, 0.8308, 0.0047], ["Ga", 0.0055, 0.998, 0.002], ["Ga", 0.1618, 0.3239, 0.9969], ["Ga", 0.3322, 0.6608, 0.9988], ["Ga", 0.3413, 0.1736, 0.0025], ["Ga", 0.5061, 0.5025, 0.9965], ["Ga", 0.6655, 0.8331, 0.9993], ["Ga", 0.5047, 0.001, 0.9992], ["Ga", 0.6699, 0.3288, 0.9998], ["Ga", 0.8341, 0.6643, 0.0019], ["Ga", 0.8347, 0.1669, 0.9998], ["N", 0.1683, 0.663, 0.0141], ["N", 0.337, 0.0007, 0.0136], ["N", 0.1689, 0.1665, 0.0142], ["N", 0.3335, 0.4914, 0.0111], ["N", 0.4968, 0.8304, 0.0128], ["N", 0.5088, 0.3407, 0.0133], ["N", 0.6691, 0.6683, 0.0132], ["N", 0.8364, 0.9988, 0.0124], ["N", 0.6683, 0.1645, 0.0147], ["N", 0.8362, 0.4981, 0.0134], ["N", 0.0004, 0.8305, 0.0148], ["N", 0.0028, 0.3356, 0.0119], ["Ga", 0.1668, 0.6646, 0.0542], ["Ga", 0.3352, 0.0008, 0.0542], ["Ga", 0.1671, 0.1678, 0.0541], ["Ga", 0.3335, 0.4978, 0.0523], ["Ga", 0.499, 0.8329, 0.0533], ["Ga", 0.5025, 0.3361, 0.0536], ["Ga", 0.6661, 0.6665, 0.0535], ["Ga", 0.833, 0.9998, 0.0534], ["Ga", 0.6668, 0.1666, 0.0541], ["Ga", 0.834, 0.499, 0.0536], ["Ga", 0.9993, 0.8329, 0.0549], ["Ga", 0.001, 0.3342, 0.0528], ["N", 0.0, 0.5, 0.0672], ["N", 0.1667, 0.8333, 0.0672], ["N", 0.0, 0.0, 0.0672], ["N", 0.1667, 0.3333, 0.0672], ["N", 0.3333, 0.6667, 0.0672], ["N", 0.3333, 0.1667, 0.0672], ["N", 0.5, 0.5, 0.0672], ["N", 0.6667, 0.8333, 0.0672], ["N", 0.5, 0.0, 0.0672], ["N", 0.6667, 0.3333, 0.0672], ["N", 0.8333, 0.6667, 0.0672], ["N", 0.8333, 0.1667, 0.0672], ["Ga", 0.0, 0.5, 0.1078], ["Ga", 0.1667, 0.8333, 0.1078], ["Ga", 0.0, 0.0, 0.1078], ["Ga", 0.1667, 0.3333, 0.1078], ["Ga", 0.3333, 0.6667, 0.1078], ["Ga", 0.3333, 0.1667, 0.1078], ["Ga", 0.5, 0.5, 0.1078], ["Ga", 0.6667, 0.8333, 0.1078], ["Ga", 0.5, 0.0, 0.1078], ["Ga", 0.6667, 0.3333, 0.1078], ["Ga", 0.8333, 0.6667, 0.1078], ["Ga", 0.8333, 0.1667, 0.1078], ["N", 0.1667, 0.6667, 0.1211], ["N", 0.3333, 1.0, 0.1211], ["N", 0.1667, 0.1667, 0.1211], ["N", 0.3333, 0.5, 0.1211], ["N", 0.5, 0.8333, 0.1211], ["N", 0.5, 0.3333, 0.1211], ["N", 0.6667, 0.6667, 0.1211], ["N", 0.8333, 1.0, 0.1211], ["N", 0.6667, 0.1667, 0.1211], ["N", 0.8333, 0.5, 0.1211], ["N", 0.0, 0.8333, 0.1211], ["N", 1.0, 0.3333, 0.1211], ["Ga", 0.1667, 0.6667, 0.1618], ["Ga", 0.3333, 1.0, 0.1618], ["Ga", 0.1667, 0.1667, 0.1618], ["Ga", 0.3333, 0.5, 0.1618], ["Ga", 0.5, 0.8333, 0.1618], ["Ga", 0.5, 0.3333, 0.1618], ["Ga", 0.6667, 0.6667, 0.1618], ["Ga", 0.8333, 1.0, 0.1618], ["Ga", 0.6667, 0.1667, 0.1618], ["Ga", 0.8333, 0.5, 0.1618], ["Ga", 0.0, 0.8333, 0.1618], ["Ga", 1.0, 0.3333, 0.1618], ["N", 0.0, 0.5, 0.1751], ["N", 0.1667, 0.8333, 0.1751], ["N", 0.0, 0.0, 0.1751], ["N", 0.1667, 0.3333, 0.1751], ["N", 0.3333, 0.6667, 0.1751], ["N", 0.3333, 0.1667, 0.1751], ["N", 0.5, 0.5, 0.1751], ["N", 0.6667, 0.8333, 0.1751], ["N", 0.5, 0.0, 0.1751], ["N", 0.6667, 0.3333, 0.1751], ["N", 0.8333, 0.6667, 0.1751], ["N", 0.8333, 0.1667, 0.1751], ["Ga", 0.0, 0.5, 0.2157], ["Ga", 0.1667, 0.8333, 0.2157], ["Ga", 0.0, 0.0, 0.2157], ["Ga", 0.1667, 0.3333, 0.2157], ["Ga", 0.3333, 0.6667, 0.2157], ["Ga", 0.3333, 0.1667, 0.2157], ["Ga", 0.5, 0.5, 0.2157], ["Ga", 0.6667, 0.8333, 0.2157], ["Ga", 0.5, 0.0, 0.2157], ["Ga", 0.6667, 0.3333, 0.2157], ["Ga", 0.8333, 0.6667, 0.2157], ["Ga", 0.8333, 0.1667, 0.2157], ["N", 0.1667, 0.6667, 0.229], ["N", 0.3333, 1.0, 0.229], ["N", 0.1667, 0.1667, 0.229], ["N", 0.3333, 0.5, 0.229], ["N", 0.5, 0.8333, 0.229], ["N", 0.5, 0.3333, 0.229], ["N", 0.6667, 0.6667, 0.229], ["N", 0.8333, 1.0, 0.229], ["N", 0.6667, 0.1667, 0.229], ["N", 0.8333, 0.5, 0.229], ["N", 0.0, 0.8333, 0.229], ["N", 1.0, 0.3333, 0.229], ["H", 0.3333, 1.0, 0.2502], ["H", 0.1667, 0.1667, 0.2502], ["H", 0.3333, 0.5, 0.2502], ["H", 0.5, 0.8333, 0.2502], ["H", 0.6667, 0.6667, 0.2502], ["H", 0.6667, 0.1667, 0.2502], ["H", 0.8333, 0.5, 0.2502], ["H", 0.0, 0.8333, 0.2502], ["H", 1.0, 0.3333, 0.2502], ["Si", 0.5922, 0.6929, 0.9408], ["Si", 0.0576, 0.3474, 0.8837], ["O", 0.8707, 0.943, 0.7244], ["O", 0.4581, 0.6029, 0.669], ["O", 0.8919, 0.0229, 0.9256], ["O", 0.8264, 0.635, 0.6208], ["O", 0.9545, 0.8883, 0.8865], ["O", 0.2477, 0.6259, 0.8215], ["O", 0.8058, 0.1574, 0.9627], ["O", 0.6046, 0.2991, 0.7835], ["Sn", 0.6283, 0.2195, 0.8183], ["Sn", 0.1076, 0.081, 0.8773], ["O", 0.6892, 0.0882, 0.8056], ["O", 0.0182, 0.5467, 0.9599], ["O", 0.5406, 0.6577, 0.7199], ["O", 0.662, 0.1816, 0.7197], ["N", 0.3943, 0.1202, 0.7315], ["O", 0.7366, 0.7402, 0.9219], ["N", 0.342, 0.3291, 0.6842], ["Sn", 0.6604, 0.0267, 0.8837], ["O", 0.9039, 0.3856, 0.663], ["Si", 0.096, 0.7843, 0.7945], ["O", 0.6608, 0.8796, 0.7708], ["O", 0.1996, 0.7418, 0.7788], ["O", 0.9212, 0.0587, 0.673], ["O", 0.443, 0.142, 0.6629], ["Sn", 0.4558, 0.2922, 0.7599], ["O", 0.2774, 0.3047, 0.758], ["O", 0.5279, 0.0342, 0.9617], ["Sn", 0.1459, 0.9935, 0.6378], ["Si", 0.6742, 0.1644, 0.9503], ["O", 0.8896, 0.2078, 0.623], ["O", 0.9926, 0.4858, 0.6184], ["O", 0.8691, 0.7969, 0.6808], ["O", 0.0237, 0.734, 0.9196], ["O", 0.7376, 0.4883, 0.9034], ["Si", 0.0155, 0.7988, 0.6886], ["O", 0.9832, 0.6292, 0.8578], ["N", 0.1513, 0.9603, 0.6784], ["O", 0.4535, 0.8457, 0.8021], ["Sn", 0.2773, 0.5928, 0.9234], ["O", 0.9292, 0.4563, 0.7212], ["O", 0.4699, 0.0047, 0.6204], ["O", 0.1337, 0.4295, 0.6629], ["O", 0.4569, 0.4662, 0.6209], ["Sn", 0.7289, 0.3321, 0.8836], ["N", 0.551, 0.5375, 0.9574], ["O", 0.3326, 0.9713, 0.9198], ["Si", 0.3142, 0.7056, 0.7923], ["O", 0.1817, 0.8835, 0.8206], ["O", 0.1609, 0.3994, 0.9105], ["O", 0.0118, 0.6646, 0.6718], ["Sn", 0.3231, 0.1405, 0.6941], ["O", 0.1512, 0.3595, 0.6191], ["O", 0.4815, 0.4753, 0.7836], ["O", 0.3525, 0.1877, 0.9649], ["O", 0.702, 0.1788, 0.8568], ["Sn", 0.4486, 0.754, 0.6935], ["Si", 0.2649, 0.0306, 0.8366], ["Si", 0.0376, 0.1139, 0.9427], ["O", 0.6636, 0.1185, 0.6594], ["O", 0.7554, 0.4154, 0.8382], ["Si", 0.829, 0.8842, 0.9051], ["O", 0.6897, 0.1616, 0.9152], ["O", 0.2918, 0.1597, 0.6197], ["O", 0.6478, 0.2928, 0.623], ["Si", 0.9222, 0.5331, 0.8305], ["O", 0.987, 0.4341, 0.8212], ["O", 0.3393, 0.7135, 0.6163], ["Sn", 0.8241, 0.5023, 0.6468], ["O", 0.5879, 0.4219, 0.7299], ["O", 0.5032, 0.2076, 0.8873], ["O", 0.9296, 0.3769, 0.8863], ["O", 0.0418, 0.9936, 0.9632], ["O", 0.4789, 0.6738, 0.9173], ["O", 0.2006, 0.849, 0.6214], ["Sn", 0.1178, 0.7619, 0.8838], ["Si", 0.0125, 0.6829, 0.9509], ["O", 0.2281, 0.6775, 0.8933], ["Sn", 0.5652, 0.6744, 0.7624], ["Si", 0.3132, 0.4354, 0.7794], ["Sn", 0.7316, 0.3767, 0.7118], ["O", 0.5272, 0.0285, 0.7635], ["N", 0.3543, 0.605, 0.7712], ["Si", 0.3997, 0.0417, 0.89], ["O", 0.1922, 0.3798, 0.8035], ["N", 0.6842, 0.3185, 0.9605], ["Si", 0.8321, 0.9164, 0.6919], ["O", 0.9548, 0.6429, 0.805], ["O", 0.4247, 0.1215, 0.8275], ["Sn", 0.0708, 0.5294, 0.6918], ["O", 0.4693, 0.9141, 0.7152], ["O", 0.151, 0.824, 0.9652], ["N", 0.6913, 0.4665, 0.6788], ["O", 0.6316, 0.818, 0.9623], ["Sn", 0.3131, 0.422, 0.6492], ["O", 0.4619, 0.9451, 0.8784], ["O", 0.6731, 0.8755, 0.6812], ["O", 0.7435, 0.6745, 0.7621], ["Sn", 0.2321, 0.0167, 0.9464], ["Si", 0.3432, 0.8405, 0.6326], ["Sn", 0.5339, 0.5013, 0.6949], ["Si", 0.5114, 0.0559, 0.7312], ["Sn", 0.7674, 0.0279, 0.6478], ["O", 0.3676, 0.8304, 0.6643], ["Si", 0.1448, 0.4602, 0.8257], ["O", 0.0172, 0.7725, 0.7212], ["O", 0.8598, 0.6568, 0.9626], ["O", 0.7275, 0.8998, 0.8824], ["Sn", 0.6792, 0.4756, 0.9421], ["O", 0.2542, 0.6245, 0.7077], ["O", 0.1828, 0.1199, 0.8387], ["Si", 0.5891, 0.9615, 0.785], ["O", 0.9794, 0.969, 0.619], ["O", 0.1579, 0.1184, 0.9195], ["N", 0.2393, 0.9765, 0.8719], ["O", 0.0007, 0.1799, 0.879], ["Si", 0.5578, 0.1485, 0.6425], ["O", 0.2921, 0.6093, 0.963], ["O", 0.6645, 0.9107, 0.6169], ["O", 0.0902, 0.2501, 0.9612], ["Si", 0.0118, 0.3682, 0.6367], ["O", 0.0559, 0.8814, 0.7763], ["O", 0.158, 0.419, 0.8568], ["Sn", 0.9149, 0.8247, 0.748]]}, "structure_after_r2scan": {"lattice_angstrom": [[9.567, 5.524, 0.0], [-9.567, 5.524, 0.0], [0.0, 0.0, 48.164]], "sites_fractional": [["Ga", 0.9987, 0.5009, 0.5802], ["Ga", 0.1682, 0.833, 0.581], ["Ga", 0.998, 0.9991, 0.5817], ["Ga", 0.1661, 0.3364, 0.5813], ["Ga", 0.3338, 0.6699, 0.5803], ["Ga", 0.3292, 0.1691, 0.5828], ["Ga", 0.4949, 0.4997, 0.5846], ["Ga", 0.6686, 0.8413, 0.5832], ["Ga", 0.501, 0.0004, 0.5806], ["Ga", 0.6616, 0.3289, 0.5838], ["Ga", 0.8311, 0.6635, 0.5838], ["Ga", 0.841, 0.1711, 0.5833], ["N", 0.1644, 0.6673, 0.568], ["N", 0.3336, 0.0028, 0.5688], ["N", 0.1636, 0.1686, 0.5687], ["N", 0.3326, 0.5027, 0.5687], ["N", 0.5014, 0.8362, 0.5678], ["N", 0.4991, 0.3336, 0.5701], ["N", 0.6652, 0.6695, 0.5714], ["N", 0.8362, 0.0048, 0.5688], ["N", 0.6704, 0.167, 0.5704], ["N", 0.8272, 0.4951, 0.5695], ["N", 0.9995, 0.8304, 0.5695], ["N", 0.9998, 0.335, 0.5681], ["Ga", 0.1664, 0.6669, 0.5279], ["Ga", 0.3333, 0.0008, 0.5284], ["Ga", 0.1662, 0.1669, 0.5285], ["Ga", 0.3336, 0.5002, 0.5285], ["Ga", 0.5008, 0.8339, 0.528], ["Ga", 0.5, 0.3336, 0.5293], ["Ga", 0.6661, 0.667, 0.5299], ["Ga", 0.8337, 0.0009, 0.5286], ["Ga", 0.668, 0.1673, 0.529], ["Ga", 0.8318, 0.4992, 0.5289], ["Ga", 0.9996, 0.8325, 0.5288], ["Ga", 0.9999, 0.3329, 0.5281], ["N", 0.0, 0.5, 0.5153], ["N", 0.1667, 0.8333, 0.5153], ["N", 0.0, 0.0, 0.5153], ["N", 0.1667, 0.3333, 0.5153], ["N", 0.3333, 0.6667, 0.5153], ["N", 0.3333, 0.1667, 0.5153], ["N", 0.5, 0.5, 0.5153], ["N", 0.6667, 0.8333, 0.5153], ["N", 0.5, 0.0, 0.5153], ["N", 0.6667, 0.3333, 0.5153], ["N", 0.8333, 0.6667, 0.5153], ["N", 0.8333, 0.1667, 0.5153], ["Ga", 0.0, 0.5, 0.4747], ["Ga", 0.1667, 0.8333, 0.4747], ["Ga", 0.0, 0.0, 0.4747], ["Ga", 0.1667, 0.3333, 0.4747], ["Ga", 0.3333, 0.6667, 0.4747], ["Ga", 0.3333, 0.1667, 0.4747], ["Ga", 0.5, 0.5, 0.4747], ["Ga", 0.6667, 0.8333, 0.4747], ["Ga", 0.5, 0.0, 0.4747], ["Ga", 0.6667, 0.3333, 0.4747], ["Ga", 0.8333, 0.6667, 0.4747], ["Ga", 0.8333, 0.1667, 0.4747], ["N", 0.1667, 0.6667, 0.4614], ["N", 0.3333, 1.0, 0.4614], ["N", 0.1667, 0.1667, 0.4614], ["N", 0.3333, 0.5, 0.4614], ["N", 0.5, 0.8333, 0.4614], ["N", 0.5, 0.3333, 0.4614], ["N", 0.6667, 0.6667, 0.4614], ["N", 0.8333, 1.0, 0.4614], ["N", 0.6667, 0.1667, 0.4614], ["N", 0.8333, 0.5, 0.4614], ["N", 0.0, 0.8333, 0.4614], ["N", 1.0, 0.3333, 0.4614], ["Ga", 0.1667, 0.6667, 0.4208], ["Ga", 0.3333, 1.0, 0.4208], ["Ga", 0.1667, 0.1667, 0.4208], ["Ga", 0.3333, 0.5, 0.4208], ["Ga", 0.5, 0.8333, 0.4208], ["Ga", 0.5, 0.3333, 0.4208], ["Ga", 0.6667, 0.6667, 0.4208], ["Ga", 0.8333, 1.0, 0.4208], ["Ga", 0.6667, 0.1667, 0.4208], ["Ga", 0.8333, 0.5, 0.4208], ["Ga", 0.0, 0.8333, 0.4208], ["Ga", 1.0, 0.3333, 0.4208], ["N", 0.0, 0.5, 0.4075], ["N", 0.1667, 0.8333, 0.4075], ["N", 0.0, 0.0, 0.4075], ["N", 0.1667, 0.3333, 0.4075], ["N", 0.3333, 0.6667, 0.4075], ["N", 0.3333, 0.1667, 0.4075], ["N", 0.5, 0.5, 0.4075], ["N", 0.6667, 0.8333, 0.4075], ["N", 0.5, 0.0, 0.4075], ["N", 0.6667, 0.3333, 0.4075], ["N", 0.8333, 0.6667, 0.4075], ["N", 0.8333, 0.1667, 0.4075], ["Ga", 0.0, 0.5, 0.3668], ["Ga", 0.1667, 0.8333, 0.3668], ["Ga", 0.0, 0.0, 0.3668], ["Ga", 0.1667, 0.3333, 0.3668], ["Ga", 0.3333, 0.6667, 0.3668], ["Ga", 0.3333, 0.1667, 0.3668], ["Ga", 0.5, 0.5, 0.3668], ["Ga", 0.6667, 0.8333, 0.3668], ["Ga", 0.5, 0.0, 0.3668], ["Ga", 0.6667, 0.3333, 0.3668], ["Ga", 0.8333, 0.6667, 0.3668], ["Ga", 0.8333, 0.1667, 0.3668], ["N", 0.1667, 0.6667, 0.3536], ["N", 0.3333, 1.0, 0.3536], ["N", 0.1667, 0.1667, 0.3536], ["N", 0.3333, 0.5, 0.3536], ["N", 0.5, 0.8333, 0.3536], ["N", 0.5, 0.3333, 0.3536], ["N", 0.6667, 0.6667, 0.3536], ["N", 0.8333, 1.0, 0.3536], ["N", 0.6667, 0.1667, 0.3536], ["N", 0.8333, 0.5, 0.3536], ["N", 0.0, 0.8333, 0.3536], ["N", 1.0, 0.3333, 0.3536], ["H", 0.3333, 1.0, 0.3324], ["H", 0.1667, 0.1667, 0.3324], ["H", 0.3333, 0.5, 0.3324], ["H", 0.5, 0.8333, 0.3324], ["H", 0.6667, 0.6667, 0.3324], ["H", 0.6667, 0.1667, 0.3324], ["H", 0.8333, 0.5, 0.3324], ["H", 0.0, 0.8333, 0.3324], ["H", 1.0, 0.3333, 0.3324], ["Ga", 0.0032, 0.5015, 0.9981], ["Ga", 0.1696, 0.8312, 0.0047], ["Ga", 0.0048, 0.9981, 0.0021], ["Ga", 0.1611, 0.3243, 0.997], ["Ga", 0.3316, 0.6593, 0.9992], ["Ga", 0.3405, 0.1732, 0.0026], ["Ga", 0.5054, 0.5015, 0.9969], ["Ga", 0.6641, 0.8318, 0.9994], ["Ga", 0.5044, 0.0009, 0.9996], ["Ga", 0.6699, 0.3285, 0.0001], ["Ga", 0.8343, 0.6644, 0.0021], ["Ga", 0.8342, 0.1665, 0.9999], ["N", 0.1684, 0.6636, 0.014], ["N", 0.3368, 0.0007, 0.0137], ["N", 0.1684, 0.1664, 0.0142], ["N", 0.3334, 0.4905, 0.0116], ["N", 0.4961, 0.8299, 0.0129], ["N", 0.5085, 0.3397, 0.0134], ["N", 0.6692, 0.668, 0.0133], ["N", 0.8354, 0.9981, 0.0123], ["N", 0.6684, 0.1644, 0.0149], ["N", 0.8365, 0.4981, 0.0134], ["N", 0.0005, 0.8308, 0.0147], ["N", 0.0022, 0.3355, 0.0119], ["Ga", 0.1668, 0.6647, 0.0542], ["Ga", 0.3352, 0.0008, 0.0543], ["Ga", 0.167, 0.1679, 0.0542], ["Ga", 0.3334, 0.4976, 0.0526], ["Ga", 0.4989, 0.8329, 0.0534], ["Ga", 0.5024, 0.336, 0.0537], ["Ga", 0.6662, 0.6665, 0.0536], ["Ga", 0.8328, 0.9997, 0.0534], ["Ga", 0.6668, 0.1666, 0.0543], ["Ga", 0.834, 0.499, 0.0537], ["Ga", 0.9992, 0.8329, 0.0549], ["Ga", 0.0008, 0.3342, 0.0529], ["N", 0.0, 0.5, 0.0672], ["N", 0.1667, 0.8333, 0.0672], ["N", 0.0, 0.0, 0.0672], ["N", 0.1667, 0.3333, 0.0672], ["N", 0.3333, 0.6667, 0.0672], ["N", 0.3333, 0.1667, 0.0672], ["N", 0.5, 0.5, 0.0672], ["N", 0.6667, 0.8333, 0.0672], ["N", 0.5, 0.0, 0.0672], ["N", 0.6667, 0.3333, 0.0672], ["N", 0.8333, 0.6667, 0.0672], ["N", 0.8333, 0.1667, 0.0672], ["Ga", 0.0, 0.5, 0.1078], ["Ga", 0.1667, 0.8333, 0.1078], ["Ga", 0.0, 0.0, 0.1078], ["Ga", 0.1667, 0.3333, 0.1078], ["Ga", 0.3333, 0.6667, 0.1078], ["Ga", 0.3333, 0.1667, 0.1078], ["Ga", 0.5, 0.5, 0.1078], ["Ga", 0.6667, 0.8333, 0.1078], ["Ga", 0.5, 0.0, 0.1078], ["Ga", 0.6667, 0.3333, 0.1078], ["Ga", 0.8333, 0.6667, 0.1078], ["Ga", 0.8333, 0.1667, 0.1078], ["N", 0.1667, 0.6667, 0.1211], ["N", 0.3333, 1.0, 0.1211], ["N", 0.1667, 0.1667, 0.1211], ["N", 0.3333, 0.5, 0.1211], ["N", 0.5, 0.8333, 0.1211], ["N", 0.5, 0.3333, 0.1211], ["N", 0.6667, 0.6667, 0.1211], ["N", 0.8333, 1.0, 0.1211], ["N", 0.6667, 0.1667, 0.1211], ["N", 0.8333, 0.5, 0.1211], ["N", 0.0, 0.8333, 0.1211], ["N", 1.0, 0.3333, 0.1211], ["Ga", 0.1667, 0.6667, 0.1618], ["Ga", 0.3333, 1.0, 0.1618], ["Ga", 0.1667, 0.1667, 0.1618], ["Ga", 0.3333, 0.5, 0.1618], ["Ga", 0.5, 0.8333, 0.1618], ["Ga", 0.5, 0.3333, 0.1618], ["Ga", 0.6667, 0.6667, 0.1618], ["Ga", 0.8333, 1.0, 0.1618], ["Ga", 0.6667, 0.1667, 0.1618], ["Ga", 0.8333, 0.5, 0.1618], ["Ga", 0.0, 0.8333, 0.1618], ["Ga", 1.0, 0.3333, 0.1618], ["N", 0.0, 0.5, 0.1751], ["N", 0.1667, 0.8333, 0.1751], ["N", 0.0, 0.0, 0.1751], ["N", 0.1667, 0.3333, 0.1751], ["N", 0.3333, 0.6667, 0.1751], ["N", 0.3333, 0.1667, 0.1751], ["N", 0.5, 0.5, 0.1751], ["N", 0.6667, 0.8333, 0.1751], ["N", 0.5, 0.0, 0.1751], ["N", 0.6667, 0.3333, 0.1751], ["N", 0.8333, 0.6667, 0.1751], ["N", 0.8333, 0.1667, 0.1751], ["Ga", 0.0, 0.5, 0.2157], ["Ga", 0.1667, 0.8333, 0.2157], ["Ga", 0.0, 0.0, 0.2157], ["Ga", 0.1667, 0.3333, 0.2157], ["Ga", 0.3333, 0.6667, 0.2157], ["Ga", 0.3333, 0.1667, 0.2157], ["Ga", 0.5, 0.5, 0.2157], ["Ga", 0.6667, 0.8333, 0.2157], ["Ga", 0.5, 0.0, 0.2157], ["Ga", 0.6667, 0.3333, 0.2157], ["Ga", 0.8333, 0.6667, 0.2157], ["Ga", 0.8333, 0.1667, 0.2157], ["N", 0.1667, 0.6667, 0.229], ["N", 0.3333, 1.0, 0.229], ["N", 0.1667, 0.1667, 0.229], ["N", 0.3333, 0.5, 0.229], ["N", 0.5, 0.8333, 0.229], ["N", 0.5, 0.3333, 0.229], ["N", 0.6667, 0.6667, 0.229], ["N", 0.8333, 1.0, 0.229], ["N", 0.6667, 0.1667, 0.229], ["N", 0.8333, 0.5, 0.229], ["N", 0.0, 0.8333, 0.229], ["N", 1.0, 0.3333, 0.229], ["H", 0.3333, 1.0, 0.2502], ["H", 0.1667, 0.1667, 0.2502], ["H", 0.3333, 0.5, 0.2502], ["H", 0.5, 0.8333, 0.2502], ["H", 0.6667, 0.6667, 0.2502], ["H", 0.6667, 0.1667, 0.2502], ["H", 0.8333, 0.5, 0.2502], ["H", 0.0, 0.8333, 0.2502], ["H", 1.0, 0.3333, 0.2502], ["Si", 0.5861, 0.6874, 0.9411], ["Si", 0.0513, 0.3436, 0.8837], ["O", 0.8692, 0.9479, 0.725], ["O", 0.4561, 0.6063, 0.6688], ["O", 0.8857, 0.019, 0.9258], ["O", 0.8319, 0.6424, 0.6212], ["O", 0.9464, 0.885, 0.8864], ["O", 0.2364, 0.6225, 0.8209], ["O", 0.8039, 0.1567, 0.9628], ["O", 0.5976, 0.2981, 0.7848], ["Sn", 0.6202, 0.2133, 0.8189], ["Sn", 0.1, 0.076, 0.8771], ["O", 0.6795, 0.0816, 0.8062], ["O", 0.0206, 0.5479, 0.96], ["O", 0.5358, 0.6586, 0.7198], ["O", 0.665, 0.1876, 0.7202], ["N", 0.3962, 0.1252, 0.7313], ["O", 0.7312, 0.7364, 0.9223], ["N", 0.3422, 0.3325, 0.6841], ["Sn", 0.6536, 0.0229, 0.8844], ["O", 0.9049, 0.3911, 0.6631], ["Si", 0.084, 0.7778, 0.795], ["O", 0.6518, 0.8755, 0.7715], ["O", 0.1857, 0.7355, 0.7783], ["O", 0.9214, 0.0626, 0.6734], ["O", 0.4453, 0.1448, 0.663], ["Sn", 0.4542, 0.2941, 0.7601], ["O", 0.2725, 0.3002, 0.7587], ["O", 0.5268, 0.0329, 0.9621], ["Sn", 0.1465, 0.9951, 0.6377], ["Si", 0.672, 0.1635, 0.9505], ["O", 0.8904, 0.2112, 0.6233], ["O", 0.9947, 0.4896, 0.6184], ["O", 0.8691, 0.8013, 0.6818], ["O", 0.0213, 0.7326, 0.9194], ["O", 0.7322, 0.4845, 0.9033], ["Si", 0.0168, 0.8052, 0.6892], ["O", 0.9775, 0.6216, 0.8583], ["N", 0.1516, 0.9661, 0.6785], ["O", 0.4402, 0.843, 0.8012], ["Sn", 0.2705, 0.5839, 0.9244], ["O", 0.93, 0.4637, 0.7215], ["O", 0.4706, 0.0064, 0.6205], ["O", 0.1339, 0.4334, 0.6632], ["O", 0.4586, 0.4706, 0.6211], ["Sn", 0.7236, 0.3286, 0.8835], ["N", 0.5505, 0.5344, 0.9578], ["O", 0.3328, 0.9742, 0.9202], ["Si", 0.3023, 0.7013, 0.7915], ["O", 0.1724, 0.8746, 0.8211], ["O", 0.1537, 0.393, 0.9106], ["O", 0.0119, 0.6702, 0.6726], ["Sn", 0.3247, 0.1443, 0.6938], ["O", 0.1508, 0.3614, 0.6193], ["O", 0.4766, 0.4757, 0.7835], ["O", 0.3502, 0.1854, 0.965], ["O", 0.6976, 0.1737, 0.8572], ["Sn", 0.4487, 0.7584, 0.6931], ["Si", 0.2568, 0.0227, 0.8367], ["Si", 0.0324, 0.111, 0.9426], ["O", 0.6647, 0.1199, 0.6594], ["O", 0.7473, 0.41, 0.8391], ["Si", 0.8219, 0.88, 0.9054], ["O", 0.6852, 0.1594, 0.9154], ["O", 0.2929, 0.1618, 0.62], ["O", 0.6478, 0.2944, 0.6232], ["Si", 0.9139, 0.5269, 0.8309], ["O", 0.9773, 0.427, 0.8215], ["O", 0.3391, 0.7145, 0.6167], ["Sn", 0.8253, 0.5085, 0.6473], ["O", 0.5856, 0.4248, 0.7301], ["O", 0.4988, 0.2058, 0.8869], ["O", 0.9236, 0.3733, 0.8869], ["O", 0.0381, 0.9915, 0.9632], ["O", 0.4715, 0.666, 0.9177], ["O", 0.2005, 0.8506, 0.6215], ["Sn", 0.1153, 0.7559, 0.8837], ["Si", 0.0129, 0.6831, 0.9508], ["O", 0.2282, 0.6773, 0.895], ["Sn", 0.5571, 0.673, 0.7621], ["Si", 0.307, 0.4327, 0.7795], ["Sn", 0.7316, 0.3821, 0.7125], ["O", 0.525, 0.031, 0.7633], ["N", 0.3463, 0.6014, 0.7712], ["Si", 0.3949, 0.04, 0.8899], ["O", 0.1874, 0.3778, 0.8038], ["N", 0.6829, 0.318, 0.9607], ["Si", 0.8318, 0.9213, 0.6923], ["O", 0.944, 0.6362, 0.8056], ["O", 0.4172, 0.113, 0.8279], ["Sn", 0.0711, 0.5343, 0.692], ["O", 0.4741, 0.9194, 0.715], ["O", 0.1501, 0.824, 0.9652], ["N", 0.6929, 0.4726, 0.6795], ["O", 0.6241, 0.8122, 0.9626], ["Sn", 0.3131, 0.4254, 0.6489], ["O", 0.4561, 0.9422, 0.8785], ["O", 0.6731, 0.878, 0.6813], ["O", 0.7361, 0.6731, 0.7613], ["Sn", 0.2283, 0.0166, 0.9462], ["Si", 0.3431, 0.8426, 0.6325], ["Sn", 0.5343, 0.5061, 0.6945], ["Si", 0.5132, 0.0605, 0.731], ["Sn", 0.7689, 0.03, 0.6476], ["O", 0.3656, 0.8334, 0.6644], ["Si", 0.137, 0.4566, 0.8257], ["O", 0.0194, 0.7811, 0.722], ["O", 0.86, 0.6551, 0.9627], ["O", 0.7172, 0.8935, 0.8832], ["Sn", 0.6808, 0.4764, 0.9423], ["O", 0.2543, 0.6317, 0.7078], ["O", 0.1751, 0.1122, 0.8387], ["Si", 0.5796, 0.9581, 0.785], ["O", 0.9801, 0.9733, 0.6195], ["O", 0.1526, 0.1164, 0.9193], ["N", 0.2327, 0.9709, 0.8723], ["O", 0.9948, 0.1764, 0.8787], ["Si", 0.5592, 0.1502, 0.6425], ["O", 0.2891, 0.5939, 0.9639], ["O", 0.6654, 0.9083, 0.6175], ["O", 0.0865, 0.2462, 0.9615], ["Si", 0.0123, 0.3719, 0.6369], ["O", 0.0423, 0.8772, 0.7778], ["O", 0.1519, 0.4181, 0.8569], ["Sn", 0.9087, 0.8248, 0.7481]]}, "definitions": "The barrier for holes is the channel's valence edge less the insulator's, and that for electrons is the insulator's conduction edge less the channel's. By our own rule, the glass's valence edge passes over one filled level for every 20 anions, which in oxides usually puts it 0.2 to 0.7 eV under the highest, and with nitrogen can put it further. Its conduction edge passes over up to as many empty levels that are spread over fewer than ten atoms.", "run_times": ["r²SCAN and HSE06 on the channel's crystal (4 atoms): 11 s on 16 vCPUs (Intel Xeon).", "melt, quench and vibrations of the glass with PET-MAD, 6 runs (116 atoms): 1,373 to 2,577 s each on 4 vCPUs (AMD EPYC, Intel Xeon).", "r²SCAN relaxation of the glass in the DFT code, 6 runs (116 atoms): 417 to 807 s each on 16 vCPUs (AMD EPYC, Intel Xeon).", "levels of the glass in the DFT code, once with HSE06 and twice with dielectric-dependent PBE0, 6 runs (116 atoms): 296 to 894 s each on 16 vCPUs (AMD EPYC, Intel Xeon).", "melt and quench of the insulator on the channel with PET-MAD, 10 runs (293 atoms): 794 to 1,781 s each on 16 vCPUs (AMD EPYC, Intel Xeon).", "r²SCAN relaxation of the stack in the DFT code, 10 runs (383 atoms): 383 to 1,593 s each on 16 vCPUs (AMD EPYC, Intel Xeon)."]}